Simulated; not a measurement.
{"formula": "Pt2Te", "space_group": "P6_3/mmc", "property": "electron–phonon coupling and superconductivity", "method": {"name": "Harmonic phonons and their coupling to the electrons by linear response in PBEsol, with spin–orbit coupling, and then the isotropic Eliashberg equations, with an assumed μ* of 0.13, the conventional value (arXiv:cond-mat/9604124), which we take at the phonons' root mean square energy", "program": "dft", "known_error": "In our tests on 11 heavy superconductors it gave 0.4 to 3.4 times the measured transition temperatures, and typically 0.8 times."}, "notes": ["The mesh of phonons stands for a supercell 12 Å wide. The electrons' smearing of 0.4 eV, with which the phonons were calculated, can hide a weak charge-density wave. For the sums over the Fermi surface, the phonons and their coupling were interpolated onto a much denser mesh.", "Our own script gets the gap at 0 K, which is Δ and not 2Δ, from the isotropic transition by Mitrović's fit, the coherence length from that gap, and the penetration depth from λ and the plasma energy, as means over directions for a crystal without defects.", "It's in PBEsol since we don't run r²SCAN's linear response with spin–orbit coupling."], "caution": "Some of these results are doubtful; see the notes after them.", "values": {"electron_phonon_coupling_lambda": 0.45, "lambda_by_the_element_that_moves": {"Pt": 0.3, "Te": 0.15}, "three_lowest_branches_share_of_lambda_percent": 35, "most_strongly_coupled_share_of_the_zone_that_gives_half_of_lambda_percent": 46, "superconducting_temperature_K": 0.41, "superconducting_temperature_at_other_mu_star_K": {"0.10": 0.83, "0.16": 0.17}, "superconducting_temperature_anisotropic_K": 0.53, "superconducting_temperature_by_mcmillans_formula_K": 0.48, "superconducting_temperature_by_allen_and_dynes_formula_K": 0.49, "superconducting_gap_meV": 0.063, "london_penetration_depth_nm": 44, "coherence_length_nm": 1400, "sommerfeld_coefficient_with_phonon_enhancement_mJ_per_K2_per_mol_of_formula_units": 5.8, "states_of_both_spins_at_fermi_level_per_eV_per_atom": 0.56, "plasma_energy_eV": 5.4, "root_mean_square_fermi_speed_1e6_m_per_s": 0.61, "coupling_weighted_logarithmic_mean_phonon_energy_meV": 11, "coupling_weighted_root_mean_square_phonon_energy_meV": 13, "lambda_times_mean_square_phonon_energy_meV2": 78, "phonon_energy_below_which_half_of_lambda_lies_meV": 11, "highest_phonon_energy_meV": 24}, "structure": {"cell": {"a": 3.91, "c": 8.866}, "sites": [["Pt", "4f", "1/3", "2/3", 0.0841], ["Te", "2b", 0, 0, 0.25]], "relaxed_in": "r²SCAN", "starting_structure": "a calculated one from the Alexandria database"}, "ground_state": {"method": "r²SCAN", "program": "dft", "energy_above_hull_meV_per_atom": 65, "magnetic_order": "none"}, "notes_on_the_results": {"notes": ["The values aren't for the structure given, but for the one to which it relaxes again in PBEsol without spin–orbit coupling, where its volume is 2.0% smaller and its cell's proportions change by 2%.", "The density of states is averaged over much less than 0.1 eV, and a mean over that range differs from it.", "The anisotropic transition temperature is from equations that let the gap vary over the Fermi surface, and follow the density of states away from the Fermi level. At a quarter of that temperature, the middle 90% of the states at the Fermi level have gaps of 0.056 to 0.108 meV, a spread of 68% of their mean. With a transition under 1 K, that spread is unsure, and isn't among the values.", "With an eighth of the points on the mesh for the Fermi surface, λ comes out 1% higher, and the transition within 0.1 K. The full mesh's density of states is within 3% of the converged one. The phonons' own mesh wasn't refined. At q = (0.5, 0, 0) and q = (0.5, 0, 0.5) in the reciprocal axes of the cell that is given, where a distortion would double the primitive cell, the phonons are merely interpolated, so an instability there could be missed."]}, "run_times": {"this_property": ["PBEsol single point, 2 runs (6 atoms): 6 s (108 k-points) and 13 s (1,014 k-points) on 4 vCPUs (Intel Xeon).", "PBEsol relaxation (6 atoms, 500 k-points, 6 steps): 16 s on 4 vCPUs (Intel Xeon).", "PBEsol+SOC DFPT electron–phonon coupling with its ground state, Boltzmann resistivity and Eliashberg equations (6 atoms, 486 k-points, 18-point q-mesh, 9,216-point fine k- and q-mesh): 30 min on 60 vCPUs (Intel Xeon).", "Together these used 30 vCPU-hours."]}}